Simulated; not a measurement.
{"formula": "LaNi2Zn2", "space_group": "I4/mmm", "property": "electric field gradients and quadrupole couplings", "method": {"name": "r²SCAN", "program": "our DFT code", "known_error": "In our tests on 74 crystals, 83 quadrupole couplings of various elements lay typically 10% from the measured ones, and within 25% four times in five, though small ones can be far off."}, "notes": ["The gradients are for atoms at rest. Vzz is the tensor's principal value of largest size. A coupling is the size of eQVzz/h, for the isotope's tabulated quadrupole moment Q (Stone, IAEA, INDC(NDS)-0833, 2021).", "The gradient at Ni is less sure than the known error says. In our repeats of gradients over 0.3 × 10²¹ V/m² that passed our other checks, our DFT code's and VASP's sizes differed by over a quarter at 17 of 48 sites of Ni and 12 of 44 of Ir, against 4% of all others."], "caution": "Some of these results are doubtful; see the notes after them.", "values": {"sites": {"La": {"Vzz_1e21_V_per_m2": 4.7, "asymmetry": 0.0, "Vzz_axis": "along c", "isotope": "139La", "quadrupole_coupling_size_MHz": 23.4, "highest_NQR_line_MHz": 5.01}, "Ni": {"Vzz_1e21_V_per_m2": -2.84, "asymmetry": 0.0, "isotope": "61Ni", "quadrupole_coupling_size_MHz": 11.1, "highest_NQR_line_MHz": 5.57}, "Zn": {"Vzz_1e21_V_per_m2": -0.3, "asymmetry": 0.0, "isotope": "67Zn", "quadrupole_coupling_size_MHz": 0.898, "highest_NQR_line_MHz": 0.269}}}, "structure": {"cell": {"a": 3.98, "c": 10.692}, "sites": [["La", "2a", 0, 0, 0], ["Ni", "4e", 0, 0, 0.3876], ["Zn", "4d", 0, 0.5, 0.25]], "relaxed_in": "r²SCAN", "starting_structure": "a calculated one from the Open Quantum Materials Database"}, "ground_state": {"method": "r²SCAN", "program": "our DFT code", "energy_above_hull_meV_per_atom": 64, "magnetic_order": "none"}, "notes_on_the_results": {"notes": ["At Ni and Zn, a coarser mesh of k-points may change the gradient by up to a quarter, or by 0.04 × 10²¹ V/m² where it is small."]}, "run_times": {"this_property": ["Our DFT code, r²SCAN single point with electric field gradients, 2 runs (5 atoms): 17 s (2,048 k-points) and 29 s (4,500 k-points) on 4 vCPUs (AMD EPYC)."]}}